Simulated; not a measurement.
{"formula": "RbAgBrF", "space_group": "P-6m2", "property": "relaxed structure and formation energy", "method": {"name": "r²SCAN+rVV10", "program": "dft"}, "notes": ["The hull is built from a list of measured and predicted phases of these elements, in the same method. Most of those were relaxed by a learned potential and then loosely by DFT, which in a few left the potential's cell as it was.", "In our tests the cohesive energies of 22 transition metals missed by 0.4 eV per atom on average, and a compound carries its elements' errors in proportion.", "The formation energy is relative to bcc Rb, fcc Ag, solid Br₂ and F₂ molecules.", "Our list of phases has no other structure of this formula, so none was compared.", "r²SCAN+rVV10 puts Cu's and Ag's filled d levels too high, so such a compound's gap is typically 1 to 2 eV too narrow, and can close."], "values": {"formation_energy_eV_per_atom": -1.644, "energy_above_hull_meV_per_atom": 32, "cohesive_energy_eV_per_atom": 3.24, "band_gap_eV": 1.71, "gap_is_direct": false, "least_direct_gap_eV": 2.26, "density_g_per_cm3": 5.17, "volume_Å3_per_atom": 23.48, "magnetic_order": "none", "dimensions_of_bonding": 3, "is_polar": false, "nearest_neighbours_Å": {"Ag–F": 2.4, "Ag–Br": 2.74, "Rb–F": 2.74}, "neighbours": {"Rb": "3 F at 2.74 Å, 6 Ag at 3.65 Å and 6 Br at 3.65 Å", "Ag": "2 F at 2.40 Å (180° apart) and 3 Br at 2.74 Å [AgF₂Br₃ trigonal bipyramid]", "Br": "3 Ag at 2.74 Å and 6 Rb at 3.65 Å", "F": "2 Ag at 2.40 Å (180° apart) and 3 Rb at 2.74 Å"}, "lowest_mixture_of_other_formulas": [{"formula": "AgBr", "space_group": "Fm-3m", "share_of_atoms": 0.5, "formation_energy_eV_per_atom": -0.436, "structure_is_from": "the Materials Project"}, {"formula": "RbF", "space_group": "Fm-3m", "share_of_atoms": 0.5, "formation_energy_eV_per_atom": -2.916, "structure_is_from": "the Materials Project"}], "energy_above_that_mixture_meV_per_atom": 32}, "structure": {"cell": {"a": 4.751, "c": 4.805}, "sites": [["Rb", "1a", 0, 0, 0], ["Ag", "1d", "1/3", "2/3", 0.5], ["Br", "1f", "2/3", "1/3", 0.5], ["F", "1c", "1/3", "2/3", 0]], "relaxed_in": "r²SCAN+rVV10", "before_relaxation": {"source": "a calculated one from the Alexandria database", "space_group": "Cm", "cell": {"a": 7.717, "b": 4.531, "c": 6.692, "beta": 91.38}, "sites": [["Rb", "2a", 0, 0, 0], ["Ag", "2a", 0.3372, 0, 0.5329], ["Br", "2a", 0.6699, 0, 0.4022], ["F", "2a", 0.3335, 0, 0.8774]]}}, "notes_on_the_results": {"notes": ["DFT reaches this structure both by itself and after a learned potential has taken the relaxation's first steps. No distortion of lower symmetry was looked for, except any that an order of spins or orbitals brings, so the crystal may be unstable against one.", "The crystal's relaxation began in space group Cm with 4 atoms in the primitive cell, and ended within 0.03 Å of the higher symmetry of space group P-6m2.", "Through its 3 Br and 2 F, Ag shares corners with 8 Ag (Ag–Br/F–Ag 120 to 180°). That count leaves out Rb.", "No moments survive from a start with parallel spins.", "The band gap is indirect, from H to Γ. The least direct gap lies at Γ."], "on_the_method": {"known_error": "On compounds with a large volume per atom in our tests, it missed measured formation enthalpies by 0.06 eV per atom and volumes by 1.7% on average. Its competing phases and elements may have used any of our builds. Put on one zero, their energies agreed within 0.13 meV per atom in nine of ten, but about one magnetic run in fifty ended in another state."}}, "run_times": {"relaxation_and_ground_state": ["The learned potential PET-MAD, first guess at the structure, which DFT may not use (4 atoms): 10 s on 4 vCPUs (AMD EPYC).", "r²SCAN+rVV10 single point, 2 runs (4 atoms, 75 k-points, spin-polarised): 10 to 12 s each on 4 vCPUs (Intel Xeon).", "r²SCAN+rVV10 relaxation, 5 runs (4 atoms): from 7 s (60 k-points, 2 steps) to 23 s (75 k-points, 12 steps) on 4 vCPUs (Intel Xeon), summing to 75 s.", "r²SCAN+rVV10 single point with band energies, 2 runs (4 atoms, 90 k-points): 7 s (bands at 11 k-points) and 12 s (bands at 109 k-points) on 4 vCPUs (Intel Xeon).", "Together these used 8.4 vCPU-minutes."]}}